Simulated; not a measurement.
{"formula": "C20H14Cl6Hg3N4", "space_group": "P-1", "property": "Bader charges", "method": {"name": "r²SCAN+rVV10, with Bader's analysis of the density", "program": "our DFT code", "known_error": "In our tests on over 100 crystals, our DFT code's and VASP's mean charges of an element differed by 0.01 e in the median, and by about 0.3 e at most, in perchlorates, where our DFT code's match a calculation with all the electrons."}, "notes": ["Sites are numbered by element in the order of the structure's list, and are given only where an element's atoms differ by 0.05 e or more.", "A Bader charge is not an oxidation state: in a salt it's usually smaller, and in an alloy it also counts how the atoms share the space.", "Our own script averages the atoms' charges, and gives any maximum of the density on a bond between two like atoms of a non-metal or metalloid to those atoms.", "The values leave out spin–orbit coupling.", "The remaining notes are on the crystal's structure and ground state.", "The gap in r²SCAN+rVV10 is typically 20 to 30% too narrow, by our tests."], "values": {"mean_charges_e": {"Hg": 0.91, "C": 0.16, "N": -1.06, "H": 0.09, "Cl": -0.52}, "charges_of_unlike_sites_e": {"C1": -0.03, "C2": -0.03, "C3": -0.03, "C4": -0.03, "C5": -0.01, "C6": 0.52, "C7": -0.02, "C8": -0.01, "C9": 0.61, "C10": 0.69, "N1": -1.29, "N2": -0.82, "H1": 0.1, "H2": 0.08, "H3": 0.09, "H4": 0.07, "H5": 0.1, "H6": 0.09, "H7": 0.12}, "mean_basin_volumes_Å3": {"Hg": 21.8, "C": 10.4, "N": 13.5, "H": 6.6, "Cl": 31.3}}, "structure": {"cell": {"a": 7.413, "b": 8.23, "c": 10.598, "alpha": 97.63, "beta": 98.84, "gamma": 98.98}, "sites": [["Hg", "1a", 0, 0, 0], ["Hg", "2i", 0.36, 0.7739, 0.8744], ["C", "2i", 0.1381, 0.6106, 0.3119], ["C", "2i", 0.1503, 0.7403, 0.4161], ["C", "2i", 0.1893, 0.462, 0.334], ["C", "2i", 0.2123, 0.7203, 0.5409], ["C", "2i", 0.2543, 0.4372, 0.4609], ["C", "2i", 0.2663, 0.569, 0.5663], ["C", "2i", 0.3083, 0.2874, 0.4896], ["C", "2i", 0.3705, 0.2727, 0.6154], ["C", "2i", 0.3802, 0.4093, 0.7138], ["C", "2i", 0.4491, 0.3933, 0.8472], ["N", "2i", 0.329, 0.5513, 0.6895], ["N", "2i", 0.471, 0.5168, 0.9395], ["H", "2i", 0.0876, 0.6289, 0.2142], ["H", "2i", 0.1081, 0.856, 0.396], ["H", "2i", 0.179, 0.3614, 0.2545], ["H", "2i", 0.2193, 0.8189, 0.6214], ["H", "2i", 0.3011, 0.1864, 0.4108], ["H", "2i", 0.4147, 0.1604, 0.6418], ["H", "2i", 0.4809, 0.2727, 0.8657], ["Cl", "2i", 0.0931, 0.6779, 0.9651], ["Cl", "2i", 0.1194, 0.0487, 0.8094], ["Cl", "2i", 0.387, 0.038, 0.1702]], "relaxed_in": "r²SCAN+rVV10", "starting_structure": "a measured one from the Crystallography Open Database"}, "ground_state": {"method": "r²SCAN+rVV10", "program": "our DFT code", "energy_above_hull_meV_per_atom": 275, "magnetic_order": "none"}, "notes_on_the_results": {"notes": ["The basins leave out 3% of the cell, where the density is under 0.001 electrons per bohr³."]}, "run_times": {"this_property": ["Our DFT code, r²SCAN+rVV10 single point with Bader charges (47 atoms, 72 k-points): 25 s on 16 vCPUs (AMD EPYC)."]}}